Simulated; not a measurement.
{"formula": "U4Al7Si5", "space_group": "I4/mmm", "property": "magnetic ground state among collinear orders", "method": {"name": "r²SCAN", "program": "dft", "known_error": "On compounds of Ce, Yb and the actinides in our tests, it told rightly whether a magnet has a net moment or is an antiferromagnet in 29 of 41, and gave moments to 30 of 43 that have no magnetic order."}, "notes": ["The moments are spins alone, and a site's is that within a sphere whose radius is about 0.4 of its atom's shortest bond.", "The values with spin–orbit coupling rest on a further run, with no atom moved and the spins started along c. All the others leave it out.", "A partly filled 5f shell has several states in r²SCAN, and a calculation can end in one that is up to 0.1 eV per atom above the lowest, with another gap and another ranking of the magnetic orders. In our tests, r²SCAN's volumes for metals with moments on uranium ran from 4% too small to 7% too large.", "The moments on uranium are the spins alone, without the orbital moment, which opposes the spin and is usually as large or larger. The real moments on uranium, and their order, may be quite different, and in many such metals they vanish.", "The fillings of the 5f orbitals in these states weren't compared, so some of the difference between them may not be a coupling of the spins.", "DFT can miss strong correlation in the 5f bands of uranium, so the real states at the Fermi level may be quite different.", "r²SCAN can give a metal moments that are too large, or that the real one lacks, and can choose the wrong order."], "caution": "Some of these results are doubtful; see the notes after them.", "structure": {"cell": {"a": 8.375, "c": 16.698}, "sites": [["U", "16m", 0.2442, 0.2442, 0.1169], ["Al", "4e", 0, 0, 0.3751], ["Al", "8g", 0, 0.5, 0.1267], ["Al", "16n", 0, 0.2465, 0.2533], ["Si", "4e", 0, 0, 0.144], ["Si", "8i", 0.2848, 0, 0], ["Si", "8j", 0.2359, 0.5, 0]], "relaxed_in": "r²SCAN", "starting_structure": "a measured one from the Crystallography Open Database"}, "values": {"magnetic_order": "antiferromagnetic", "kind_of_order_is_decided_in_this_method": true, "net_moment_μB_per_formula_unit": 0.0, "site_moments_μB": {"U": [1.94, -1.94]}, "with_spin_orbit": {"sizes_of_spin_moments_μB": {"U": 1.76}}, "without_it_on_the_same_k_points": {"sizes_of_spin_moments_μB": {"U": 1.94}}, "list_of_orders": [{"order": "the ground state's order (spins opposed in all of the U–U pairs at 3.93 Å, all at 4.10 Å and all at 4.49 Å)", "energy_meV_per_magnetic_atom": -107}, {"order": "spins opposed in none of the U–U pairs at 3.93 Å, all at 4.10 Å and all at 4.49 Å", "energy_meV_per_magnetic_atom": -96}, {"order": "spins opposed in all of the U–U pairs at 3.93 Å, all at 4.10 Å and none at 4.49 Å", "energy_meV_per_magnetic_atom": -90}, {"order": "spins opposed in none of the U–U pairs at 3.93 Å, all at 4.10 Å and none at 4.49 Å", "energy_meV_per_magnetic_atom": -83}, {"order": "parallel spins", "energy_meV_per_magnetic_atom": 0}]}, "ground_state": {"method": "r²SCAN", "program": "dft", "energy_above_hull_meV_per_atom": 3}, "notes_on_the_results": {"notes": ["By their coarse meshes of k-points, the list's energies can be several meV off.", "Spins are opposed in all of the U–U pairs at 3.90 Å and in all at 4.09 Å. The spins form alternating (112) layers, 2.5 Å apart.", "This is the lowest state found from 31 collinear starts. The list's distances and energies, per U, are from rougher runs with fewer k-points, on the structure relaxed from parallel spins. With the two compared states relaxed and with the full k-points, this state lies 113 meV per U below parallel spins. The list leaves out further states, from −82 up."]}}